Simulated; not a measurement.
{"formula": "Si", "space_group": "P222_1", "property": "effective masses", "method": {"name": "r²SCAN without spin–orbit coupling or phonons, as the bare bands' conductivity masses, averaged over each edge's carriers at 300 K", "program": "The DFT code and BoltzTraP2 26.3.1", "known_error": "In our tests against HSE06 with spin–orbit coupling, r²SCAN's mean masses were 8% off for the electrons of 12 semiconductors and 13% off for the holes of nine, which were mostly too light."}, "notes": ["A carrier's mass is the harmonic mean over directions.", "The distance to the next band is the least at one k-point, among the states within 0.1 eV of the edge.", "Coordinates of k are in the reciprocal axes of the conventional cell."], "structure": {"cell": {"a": 5.422, "b": 12.954, "c": 5.316}, "sites": [["Si", "2a", 0.2366, 0, 0], ["Si", "2c", 0, 0.312, 0.25], ["Si", "2c", 0, 0.8871, 0.25], ["Si", "2d", 0.5, 0.0986, 0.25], ["Si", "2d", 0.5, 0.6746, 0.25], ["Si", "4e", 0.1555, 0.4152, 0.9187], ["Si", "4e", 0.2687, 0.2118, 0.4929]], "relaxed_in": "r²SCAN", "starting_structure": "a calculated one from the Open Quantum Materials Database"}, "values": {"electron_mass_mₑ": 0.33, "electron_masses_by_direction_mₑ": {"along c": 0.23, "along b": 0.29, "along a": 0.76}, "electron_density_of_states_mass_mₑ": 0.36, "effective_density_of_conduction_states_at_300_K_per_cm3": 5.4e+18, "conduction_bottom_at": "zone-boundary point k = (0.5, 0, 0)", "distance_to_the_next_conduction_band_eV": 1.11, "hole_mass_mₑ": 0.56, "hole_masses_by_direction_mₑ": {"along a": 0.41, "along b": 0.48, "along c": 1.1}, "hole_density_of_states_mass_mₑ": 0.59, "effective_density_of_valence_states_at_300_K_per_cm3": 1.1e+19, "valence_top_at": "Γ", "distance_to_the_next_valence_band_eV": 0.19}, "measured": ["Measured on Si (phase not stated): electron mass 0.19 m_e (smallest effective mass).", "Measured on Si (phase not stated): electron mass 0.19 m_e (light electrons (smaller of two masses)).", "Measured on Si (Fd-3m): electron mass 0.26 mₑ (a conductivity mass).", "Measured on Si (phase not stated): electron mass 0.19 m_e (lowest value of the anisotropic mass).", "Measured on Si (Fd-3m): hole mass 0.49 m_e (300 K).", "Measured on Si (phase not stated): hole mass 0.16 m_e (lowest hole mass).", "Measured on Si (Fd-3m): hole mass 0.5 m_e (density-of-states).", "Measured on Si (Fd-3m): hole mass 0.56 m_e (averaged value).", "Measured on Si (Fd-3m): hole mass 0.55 m_e (density-of-states).", "Measured on Si (phase not stated): hole mass 0.16 m_e (smallest effective mass).", "Measured on Si (Fd-3m): hole mass 0.52 m_e (density-of-states, heavy and light bands, split-off band excluded)."], "ground_state": {"method": "r²SCAN", "program": "dft", "energy_above_hull_meV_per_atom": 60, "magnetic_order": "none"}, "notes_on_the_results": {"notes": ["The remaining notes are on the crystal's structure and ground state.", "The crystal lies 60 meV per atom above another structure of this formula, a measured one (COD 4104917) in space group Fd-3m.", "At its size, the gap in r²SCAN is typically 20 to 40% too narrow, by our tests, and can be under half the real one."]}, "run_times": {"this_property": ["r²SCAN single point with band energies, 6 runs (18 atoms, 36 k-points): from 9 s (bands at 40 k-points) to 27 s (bands at 320 k-points) on 16 vCPUs (AMD EPYC), summing to 1.8 min.", "BoltzTraP2, band interpolation and Boltzmann transport (18 atoms, 6 bands, 678 irreducible k-points): 17 s on 4 vCPUs (Intel Xeon).", "Together these used 29 vCPU-minutes."]}}